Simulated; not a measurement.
{"formula": "Rb2YAcO4", "space_group": "P2/m", "property": "electric field gradients and quadrupole couplings", "method": {"name": "r²SCAN", "program": "dft", "known_error": "In our tests on 74 crystals, 83 quadrupole couplings of various elements lay typically 10% from the measured ones, and within 25% four times in five, though small ones can be far off."}, "notes": ["The gradients are for atoms at rest. Vzz is the tensor's principal value of largest size. A coupling is the size of eQVzz/h, for the isotope's tabulated quadrupole moment Q (Stone, IAEA, INDC(NDS)-0833, 2021). A site's number counts its element's sites in the structure's order.", "We haven't compared a gradient at Ac with measurement, so the known error doesn't cover it.", "The values leave out spin–orbit coupling.", "The remaining notes are on the crystal's structure and ground state.", "The gap in r²SCAN is typically 20 to 30% too narrow, by our tests.", "With spin–orbit coupling a gap in r²SCAN is usually too narrow, so it needn't be nearer the real one than the gap without."], "caution": "Some of these results are doubtful; see the notes after them.", "values": {"sites": {"Rb1": {"Vzz_1e21_V_per_m2": -11.7, "asymmetry": 0.33, "Vzz_axis": "at 38° to its shortest bond (to O)", "isotope": "87Rb", "quadrupole_coupling_size_MHz": 37.7, "highest_NQR_line_MHz": 19.2}, "Rb2": {"Vzz_1e21_V_per_m2": -7.55, "asymmetry": 0.21, "Vzz_axis": "at 40° to its shortest bond (to O)", "isotope": "87Rb", "quadrupole_coupling_size_MHz": 24.4, "highest_NQR_line_MHz": 12.3}, "Y": {"Vzz_1e21_V_per_m2": 8.82, "asymmetry": 0.14}, "Ac": {"Vzz_1e21_V_per_m2": 55.0, "asymmetry": 0.67}, "O1": {"Vzz_1e21_V_per_m2": -2.11, "asymmetry": 0.45, "isotope": "17O", "quadrupole_coupling_size_MHz": 1.31, "highest_NQR_line_MHz": 0.378}, "O2": {"Vzz_1e21_V_per_m2": 2.01, "asymmetry": 0.82, "isotope": "17O", "quadrupole_coupling_size_MHz": 1.24, "highest_NQR_line_MHz": 0.339}}}, "structure": {"cell": {"a": 6.392, "b": 3.671, "c": 6.885, "beta": 108}, "sites": [["Rb", "1a", 0, 0, 0], ["Rb", "1e", 0.5, 0.5, 0], ["Y", "1f", 0, 0.5, 0.5], ["Ac", "1g", 0.5, 0, 0.5], ["O", "2m", 0.21, 0, 0.6791], ["O", "2n", 0.249, 0.5, 0.3174]], "relaxed_in": "r²SCAN", "starting_structure": "a calculated one from the Alexandria database"}, "ground_state": {"method": "r²SCAN", "program": "dft", "energy_above_hull_meV_per_atom": 40, "magnetic_order": "none"}, "notes_on_the_results": {"notes": ["Where the asymmetry is near 1, Vzz's sign and axis say little."]}, "run_times": {"this_property": ["r²SCAN single point with electric field gradients (8 atoms, 240 k-points): 23 s on 4 vCPUs (Intel Xeon)."]}}